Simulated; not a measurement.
{"formula": "Ba2HgTeO6", "space_group": "C2/m", "property": "relaxed structure and formation energy", "method": {"name": "r²SCAN", "program": "our DFT code", "known_error": "On oxides and halides in our tests, it missed measured formation enthalpies by 0.07 eV per atom and volumes by 1% on average. Its competing phases and elements may have used any of our builds. Put on one zero, their energies agreed within 0.13 meV per atom in nine of ten, but about one magnetic run in fifty ended in another state."}, "notes": ["A learned potential took the relaxation's first steps, and DFT finished it. No distortion of lower symmetry was looked for, except any that an order of spins or orbitals brings, so the crystal may be unstable against one.", "The values with spin–orbit coupling rest on a further run, with no atom moved. All the others leave it out. In our tests on six compounds, our DFT code and VASP differed by 0.01 eV per atom on average in the coupling's effect on the formation energy.", "The hull is built from a list of measured and predicted phases of these elements, in the same method. Most of those were relaxed by a learned potential and then loosely by DFT, which in a few left the potential's cell as it was.", "A label such as O1 counts that element's sites, in the structure's order.", "Our list of phases has no other structure of this formula, so none was compared.", "The gap in r²SCAN is typically 20 to 30% too narrow, by our tests."], "values": {"formation_energy_eV_per_atom": -1.93, "energy_above_hull_meV_per_atom": 0, "cohesive_energy_eV_per_atom": 4.32, "band_gap_eV": 1.35, "gap_is_direct": false, "least_direct_gap_eV": 1.68, "density_g_per_cm3": 7.57, "volume_Å3_per_atom": 15.33, "magnetic_order": "none", "formation_energy_with_spin_orbit_eV_per_atom": -1.92, "band_gap_with_spin_orbit_eV": 1.32, "least_direct_gap_with_spin_orbit_eV": 1.69, "dimensions_of_bonding": 3, "is_polar": false, "nearest_neighbours_Å": {"Te–O": 1.92, "Hg–O": 2.15, "Ba–O": 2.69}, "neighbours": {"Ba": "11 O at 2.69 to 3.21 Å [1 more O at 3.55 Å]", "Hg": "6 O (2 at 2.15 and 4 at 2.47 Å, the nearest two 180° apart)", "Te": "6 O (4 at 1.92 and 2 at 1.97 Å) [TeO₆ octahedron]", "O1": "1 Te at 1.97 Å, 1 Hg at 2.15 Å (Te–O–Hg 156°) and 3 Ba (1 at 2.69 and 2 at 3.07 Å)", "O2": "1 Te at 1.92 Å, 1 Hg at 2.47 Å (Te–O–Hg 166°) and 4 Ba at 2.78 to 3.21 Å"}, "shortest_distances_of_other_pairs_Å": {"Ba–Hg": 3.65}, "lowest_mixture_of_other_formulas": [{"formula": "Ba3Te2O9", "space_group": "P6_3/mmc", "share_of_atoms": 0.467, "formation_energy_eV_per_atom": -2.157, "structure_is_from": "the Materials Project"}, {"formula": "Ba3TeO6", "space_group": "P-1", "share_of_atoms": 0.333, "formation_energy_eV_per_atom": -2.497, "structure_is_by_analogy": true}, {"formula": "HgO", "space_group": "Pnma", "share_of_atoms": 0.2, "formation_energy_eV_per_atom": -0.403, "structure_is_from": "the Materials Project"}], "energy_above_that_mixture_meV_per_atom": -11}, "structure": {"cell": {"a": 10.149, "b": 6.089, "c": 6.243, "beta": 127.38}, "sites": [["Ba", "4i", 0.2494, 0, 0.7503], ["Hg", "2a", 0, 0, 0], ["Te", "2d", 0, 0.5, 0.5], ["O", "4i", 0.2618, 0, 0.1935], ["O", "8j", 0.0332, 0.2774, 0.3185]], "relaxed_in": "r²SCAN", "before_relaxation": {"source": "a calculated one, made by putting other elements into a structure from the Materials Project or the Crystallography Open Database and relaxing it with the learned potential PET-OMat", "space_group": "C2/m", "cell": {"a": 10.459, "b": 6.037, "c": 6.177, "beta": 125.4}, "sites": [["Ba", "4i", 0.2485, 0, 0.7452], ["Hg", "2a", 0, 0, 0], ["Te", "2d", 0, 0.5, 0.5], ["O", "4i", 0.2738, 0, 0.2085], ["O", "8j", 0.036, 0.2707, 0.3147]]}}, "notes_on_the_results": {"notes": ["Through its 11 O, Ba shares faces with 4 Ba, 3 Hg and 3 Te, edges with 2 Ba, 1 Hg and 1 Te, and corners with 10 Ba. Through its 6 O, Hg shares faces with 6 Ba, edges with 2 Ba, and corners with 6 Te. Through its 6 O, Te shares faces with 6 Ba, edges with 2 Ba, and corners with 6 Hg.", "The formation energy is relative to bcc Ba, solid Hg, trigonal Te and O₂ molecules.", "No moments survive from a start with parallel spins.", "The band gap is indirect, from the zone-boundary point k = (0.5, 0.5, −0.5) to Γ. The least direct gap lies at Γ. Here k is in the reciprocal axes of the conventional cell."]}, "run_times": {"relaxation_and_ground_state": ["The learned potential PET-MAD, first guess at the structure, which DFT may not use (10 atoms): 16 s on 4 vCPUs (AMD EPYC).", "Our DFT code, r²SCAN single point, 3 runs (10 atoms): from 10 s (4×4×4 k-mesh, spin-polarised) to 12 s (240 k-points) on 4 vCPUs, summing to 33 s.", "Our DFT code, r²SCAN relaxation (10 atoms, 5×5×5 k-mesh, 8 steps): 21 s on 4 vCPUs (Intel Xeon 6975P-C).", "Our DFT code, r²SCAN single point with band energies, 3 runs (10 atoms, 4×4×4 k-mesh): from 9 s (bands at 15 k-points) to 27 s (bands at 134 k-points) on 4 vCPUs (Intel Xeon), summing to 51 s.", "Our DFT code, r²SCAN+SOC single point with band energies (10 atoms, 48 k-points, bands at 12 k-points): 17 s on 4 vCPUs (Intel Xeon 6975P-C).", "Together these used 9.2 vCPU-minutes."]}}